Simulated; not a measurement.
{"formula": "Cs2RbHfOF5", "space_group": "I4mm", "property": "band gap", "method": {"name": "HSE06, without phonons or spin–orbit coupling, but for the values that name the coupling", "program": "dft"}, "notes": ["The change that spin–orbit coupling makes to the gap is from HSE06 made self-consistent with it."], "structure": {"cell": {"a": 6.662, "c": 9.543}, "sites": [["Cs", "4b", 0, 0.5, 0], ["Rb", "2a", 0, 0, 0.2423], ["Hf", "2a", 0, 0, 0.7591], ["O", "2a", 0, 0, 0.9551], ["F", "2a", 0, 0, 0.5295], ["F", "8c", 0.2155, 0.2155, 0.7335]], "relaxed_in": "r²SCAN", "starting_structure": "a calculated one from the Alexandria database"}, "values": {"band_gap_eV": 6.1, "gap_type": "direct", "valence_top_at": "Γ", "conduction_bottom_at": "Γ", "least_direct_gap_eV": 6.1, "band_gap_with_spin_orbit_eV": 6.08, "least_direct_gap_with_spin_orbit_eV": 6.08}, "ground_state": {"method": "r²SCAN", "program": "dft", "energy_above_hull_meV_per_atom": 16, "band_gap_eV": 5.22, "band_gap_with_spin_orbit_eV": 5.19, "magnetic_order": "none"}, "notes_on_the_results": {"on_the_method": {"known_error": "In our tests on 19 crystals other than halides to which it gave over 6 eV, HSE06 missed the measured gap, mostly an edge of absorption, by 0.65 eV on average, and was usually too narrow."}}, "run_times": {"this_property": ["HSE06 single point with band energies (10 atoms, 3×3×3 k-mesh, bands at 4 k-points): 12 s on 16 vCPUs (AMD EPYC).", "HSE06 single point (10 atoms, 16 k-points): 6 s on 16 vCPUs (Intel Xeon).", "HSE06+SOC single point (10 atoms, 16 k-points): 30 s on 16 vCPUs (Intel Xeon).", "Together these used 13 vCPU-minutes."]}}